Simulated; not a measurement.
{"formula": "ScPd8Bi2", "space_group": "Immm", "property": "electric field gradients and quadrupole couplings", "method": {"name": "r²SCAN", "program": "our DFT code", "known_error": "In our tests on 74 crystals, 83 quadrupole couplings of various elements lay typically 10% from the measured ones, and within 25% four times in five, though small ones can be far off."}, "notes": ["The gradients are for atoms at rest. Vzz is the tensor's principal value of largest size. A coupling is the size of eQVzz/h, for the isotope's tabulated quadrupole moment Q (Stone, IAEA, INDC(NDS)-0833, 2021, and for Bi arXiv:2503.19488). A site's number counts its element's sites in the structure's order. The gradients are calculated with harder PAW data than usual, which can change the gradients at elements other than Bi by about a tenth.", "Spin–orbit coupling is left out, which can move the gradients at and beside Bi. In our tests it moved some heavy elements' by next to nothing, and Bi's in Bi₂Se₃ by over half."], "caution": "Some of these results are doubtful; see the notes after them.", "structure": {"cell": {"a": 3.974, "b": 7.922, "c": 12.331}, "sites": [["Sc", "2a", 0, 0, 0], ["Pd", "4h", 0, 0.2476, 0.5], ["Pd", "4j", 0.5, 0, 0.1562], ["Pd", "8l", 0, 0.2519, 0.1648], ["Bi", "4i", 0, 0, 0.3388]], "relaxed_in": "r²SCAN", "starting_structure": "a calculated one from the Alexandria database"}, "values": {"sites": {"Sc": {"Vzz_1e21_V_per_m2": 0.23, "asymmetry": 0.79, "isotope": "45Sc", "quadrupole_coupling_size_MHz": 1.2, "highest_NQR_line_MHz": 0.24}, "Pd1": {"Vzz_1e21_V_per_m2": 6.17, "asymmetry": 0.88, "isotope": "105Pd", "quadrupole_coupling_size_MHz": 98.5, "highest_NQR_line_MHz": 26.5}, "Pd2": {"Vzz_1e21_V_per_m2": -8.15, "asymmetry": 0.07, "isotope": "105Pd", "quadrupole_coupling_size_MHz": 130, "highest_NQR_line_MHz": 39.0}, "Pd3": {"Vzz_1e21_V_per_m2": 5.05, "asymmetry": 0.04, "isotope": "105Pd", "quadrupole_coupling_size_MHz": 80.6, "highest_NQR_line_MHz": 24.2}, "Bi": {"Vzz_1e21_V_per_m2": -19.2, "asymmetry": 0.56, "Vzz_axis": "along b", "isotope": "209Bi", "quadrupole_coupling_size_MHz": 196, "highest_NQR_line_MHz": 31.9}}}, "ground_state": {"method": "r²SCAN", "program": "our DFT code", "energy_above_hull_meV_per_atom": 31, "magnetic_order": "none"}, "notes_on_the_results": {"notes": ["By Löwdin's projections, Bi's p orbital along the axis of Vzz holds 1.11 electrons, and the two across it 1.03 each on average. These counts move charge from anions to cations, so they compare only between sites with like neighbours, and to about 0.03 electron. In our tests an imbalance of under 0.2 electron followed the gradient poorly.", "The gradient at Pd1, Pd2 and Pd3 is what is left of large parts that cancel. In our repeats of gradients over 0.3 × 10²¹ V/m² that passed our other checks, our DFT code's and VASP's sizes differed by over a quarter at 3 of 36 sites of Pd and 12 of 55 of Pt.", "At Sc, Pd1, Pd2 and Pd3, a coarser mesh of k-points may change the gradient by up to a quarter, or by 0.04 × 10²¹ V/m² where it is small.", "Where the asymmetry is near 1, Vzz's sign and axis say little."]}, "run_times": {"this_property": ["Our DFT code, r²SCAN single point with electric field gradients, 2 runs (11 atoms, 800 eV cutoff): 28 s (540 k-points) and 47 s (1,080 k-points) on 16 vCPUs (AMD EPYC).", "Our DFT code, r²SCAN single point (11 atoms, 540 k-points): 19 s on 16 vCPUs (AMD EPYC).", "Together these used 25 vCPU-minutes."]}}